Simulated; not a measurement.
{"formula": "Ba2InSbSe5", "space_group": "Cmc2_1", "property": "relaxed structure and ground state", "method": {"name": "r²SCAN+rVV10", "program": "dft", "spin_orbit_shift_from": {"band gap": "r²SCAN+rVV10+SOC", "formation energy": "r²SCAN+rVV10+SOC"}, "in_general": "The crystal is relaxed with density functional theory in a plane-wave PAW code, using r²SCAN+rVV10, with spin. That is r²SCAN, a meta-GGA functional, with the nonlocal rVV10 term for dispersion forces. DFT starts from a learned potential's guess (PET-MAD or PET-OMat) where that lies near the starting structure, and from the starting structure too where the guess goes far. A few collinear magnetic orders are tried wherever a moment survives, and the relaxation keeps the starting symmetry unless such an order lowers it. All this is at 0 K, for perfectly ordered crystals, without zero-point energy, spin–orbit coupling or a Hubbard U."}, "values": {"volume_Å3_per_atom": 29.92, "density_g_per_cm3": 5.59, "formation_energy_eV_per_atom": -1.403, "cohesive_energy_eV_per_atom": 4.0, "band_gap_eV": 1.12, "least_direct_gap_eV": 1.62, "formation_energy_with_spin_orbit_eV_per_atom": -1.4, "band_gap_with_spin_orbit_eV": 1.09, "magnetic_order": "none"}, "structure": {"cell": {"a": 4.304, "b": 19.022, "c": 13.157}, "sites": [["Ba", "4a", 0, 0.1134, 0], ["Ba", "4a", 0, 0.1297, 0.3788], ["In", "4a", 0, 0.4393, 0.2418], ["Sb", "4a", 0, 0.218, 0.6658], ["Se", "4a", 0, 0.0439, 0.6306], ["Se", "4a", 0, 0.2836, 0.0252], ["Se", "4a", 0, 0.3104, 0.3213], ["Se", "4a", 0, 0.3545, 0.687], ["Se", "4a", 0, 0.4963, 0.9121]], "relaxed_in": "r²SCAN+rVV10", "starting_structure": "a measured one from the Crystallography Open Database", "before_relaxation": {"space_group": "Cmc2_1", "cell": {"a": 4.305, "b": 18.968, "c": 13.034}, "sites": [["Ba", "4a", 0, 0.1133, 0], ["Ba", "4a", 0, 0.128, 0.3789], ["In", "4a", 0, 0.4389, 0.238], ["Sb", "4a", 0, 0.2205, 0.6642], ["Se", "4a", 0, 0.0442, 0.6281], ["Se", "4a", 0, 0.2834, 0.0225], ["Se", "4a", 0, 0.3099, 0.3173], ["Se", "4a", 0, 0.3561, 0.6868], ["Se", "4a", 0, 0.4982, 0.9101]]}}, "measured": ["Measured at 153 K: a = 4.305 Å, b = 18.968 Å and c = 13.034 Å (Hao et al., Journal of Solid State Chemistry, 2012; COD 1562734). The relaxed volume is 1.2% larger. In the measured cell, the relaxed fractional coordinates put every atom within 0.05 Å of its measured place."], "notes_on_the_results": {"notes": ["Relaxed Ba₂InSbSe₅: space group Cmc2_1, 18 atoms in the primitive cell, 29.92 Å³ per atom, 5.59 g/cm³", "Neighbours: Ba1 and Ba2 have 8 Se at 3.25 to 3.69 Å. In has 4 Se (1 at 2.55, 2 at 2.62 and 1 at 2.66 Å) [InSe₄ tetrahedron, angles 96 to 116°]. Sb has 6 Se at 2.61 to 3.34 Å. Se1 has 2 In at 2.62 Å (110° apart), 1 Sb at 3.34 Å and 2 Ba at 3.45 and 3.69 Å. Se2 has 2 Sb at 2.84 Å (99° apart) and 3 Ba (1 at 3.25 and 2 at 3.33 Å). Se3 has 1 In at 2.66 Å, 2 Sb at 3.02 Å and 3 Ba (2 at 3.50 and 1 at 3.52 Å). Se4 has 1 Sb at 2.61 Å and 4 Ba (2 at 3.32 and 2 at 3.33 Å). Se5 has 1 In at 2.55 Å and 4 Ba (2 at 3.25 and 2 at 3.31 Å). The shortest In–Sb distance is 3.82 Å.", "Formation energy: −1.403 eV per atom, from bcc Ba (space group Im-3m), fcc In (space group Fm-3m), rhombohedral Sb (space group R-3m) and trigonal Se (space group P3_121).", "Magnetism: no moments survive from a start with parallel spins.", "Band gap (r²SCAN+rVV10): 1.12 eV, indirect, from a point near k = (0.27, 0.95, 0.01) to Γ. The least direct gap is 1.62 eV, at Γ. Here k is in the reciprocal axes of the conventional cell.", "Band gap in r²SCAN+rVV10, with spin–orbit coupling: 1.09 eV, against 1.12 eV without it. With it the least direct gap is 1.57 eV.", "In r²SCAN+rVV10 the coupling raises the formation energy by 0.003 eV per atom, to −1.400."]}, "run_times": {"this_calculation": ["r²SCAN+rVV10 single point, 3 runs (18 atoms): from 30 s (10 k-points) to 2.2 min (20 k-points, spin-polarised) on 4 vCPUs, summing to 3.5 min.", "r²SCAN+rVV10 relaxation (18 atoms, 20 k-points, 8 steps): 73 s on 4 vCPUs (Intel Xeon 6975P-C).", "r²SCAN+rVV10 single point with band energies, 3 runs (18 atoms, 20 k-points): from 29 s (bands at 17 k-points) to 3.9 min (bands at 49 k-points) on 4 vCPUs, summing to 5.2 min.", "r²SCAN+rVV10+SOC single point with band energies (18 atoms, 10 k-points, bands at 11 k-points): 32 s on 16 vCPUs (AMD EPYC).", "Together these used 48 vCPU-minutes."]}}